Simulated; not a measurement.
{"formula": "MoRh4Pt3", "space_group": "I4/mmm", "property": "relaxed structure and formation energy", "method": {"name": "r²SCAN", "program": "dft", "known_error": "On alloys and other crystals with few anions or none in our tests, it missed measured formation enthalpies by 0.05 eV per atom and volumes by 1.5% on average. Its competing phases and elements may have used any of our builds. Put on one zero, their energies agreed within 0.13 meV per atom in nine of ten, but about one magnetic run in fifty ended in another state."}, "notes": ["A learned potential took the relaxation's first steps, and DFT finished it. No distortion of lower symmetry was looked for, except any that an order of spins or orbitals brings, so the crystal may be unstable against one.", "The values with spin–orbit coupling rest on a further run, with no atom moved. All the others leave it out.", "The hull is built from a list of measured and predicted phases of these elements, in the same method. Most of those were relaxed by a learned potential and then loosely by DFT, which in a few left the potential's cell as it was.", "In our tests the cohesive energies of 22 transition metals missed by 0.4 eV per atom on average, and a compound carries its elements' errors in proportion.", "The states at the Fermi level are averaged over about 0.1 eV.", "A label such as Pt1 counts that element's sites, in the structure's order.", "The formation energy is relative to bcc Mo, fcc Rh and fcc Pt.", "Our list of phases has no other structure of this formula, so none was compared."], "structure": {"cell": {"a": 3.881, "c": 15.386}, "sites": [["Mo", "2a", 0, 0, 0], ["Rh", "8g", 0, 0.5, 0.1197], ["Pt", "2b", 0, 0, 0.5], ["Pt", "4e", 0, 0, 0.2544]], "relaxed_in": "r²SCAN", "before_relaxation": {"source": "a calculated one from the Alexandria database", "space_group": "I4/mmm", "cell": {"a": 3.908, "c": 15.577}, "sites": [["Mo", "2a", 0, 0, 0], ["Rh", "8g", 0, 0.5, 0.1199], ["Pt", "2b", 0, 0, 0.5], ["Pt", "4e", 0, 0, 0.2542]]}}, "values": {"formation_energy_eV_per_atom": -0.188, "energy_above_hull_meV_per_atom": 28, "cohesive_energy_eV_per_atom": 5.74, "band_gap_eV": 0.0, "states_at_fermi_level_per_eV_per_atom": 0.89, "unenhanced_sommerfeld_coefficient_mJ_per_K2_per_mol_of_atoms": 2.1, "density_g_per_cm3": 15.66, "volume_Å3_per_atom": 14.48, "magnetic_order": "none", "formation_energy_with_spin_orbit_eV_per_atom": -0.188, "band_gap_with_spin_orbit_eV": 0.0, "states_at_fermi_level_with_spin_orbit_per_eV_per_atom": 0.91, "dimensions_of_bonding": 3, "is_polar": false, "nearest_neighbours_Å": {"Mo–Rh": 2.68, "Rh–Pt": 2.68}, "neighbours": {"Mo": "8 Rh at 2.68 Å and 4 Pt at 2.74 Å [cuboctahedron]", "Rh": "2 Mo at 2.68 Å, 6 Pt (2 at 2.68, 2 at 2.74 and 2 at 2.84 Å) and 4 Rh at 2.74 Å [cuboctahedron]", "Pt1": "8 Rh at 2.68 Å and 4 Mo at 2.74 Å [cuboctahedron]", "Pt2": "8 Rh (4 at 2.74 and 4 at 2.84 Å) and 4 Pt at 2.75 Å [cuboctahedron]"}, "shortest_distances_of_other_pairs_Å": {"Mo–Mo": 3.88}, "lowest_mixture_of_other_formulas": [{"formula": "MoRh6Pt2", "space_group": "Fmm2", "share_of_atoms": 0.516, "formation_energy_eV_per_atom": -0.197, "structure_is_from": "our own calculations"}, {"formula": "Mo2Rh5Pt5", "space_group": "C2/m", "share_of_atoms": 0.25, "formation_energy_eV_per_atom": -0.249, "structure_is_from": "Alexandria"}, {"formula": "MoRh2Pt6", "space_group": "P4_2/mnm", "share_of_atoms": 0.234, "formation_energy_eV_per_atom": -0.221, "structure_is_by_analogy": true}], "energy_above_that_mixture_meV_per_atom": 28}, "notes_on_the_results": {"notes": ["No lower state came from starting with parallel or opposed spins."]}, "run_times": {"relaxation_and_ground_state": ["The learned potential PET-MAD, first guess at the structure, which DFT may not use (8 atoms): 12 s on 4 vCPUs (AMD EPYC).", "r²SCAN single point, 17 runs: from 7 s (8 atoms, 392 k-points, light settings) to 27 s (16 atoms, 196 k-points, spin-polarised, light settings) on 4 vCPUs (AMD EPYC), summing to 4.5 min.", "r²SCAN single point (16 atoms, 200 k-points, spin-polarised, light settings): 14 s on 16 vCPUs (AMD EPYC).", "r²SCAN relaxation (8 atoms, 400 k-points, 5 steps): 15 s on 4 vCPUs (AMD EPYC).", "r²SCAN single point with band energies (8 atoms, 400 k-points, bands at 172 k-points): 19 s on 4 vCPUs (AMD EPYC).", "r²SCAN single point with density of states (8 atoms, 243 k-points, 1,944-point k-mesh for the density of states): 14 s on 4 vCPUs (AMD EPYC).", "r²SCAN+SOC single point with density of states (8 atoms, 243 k-points, 1,944-point k-mesh for the density of states): 23 s on 16 vCPUs (AMD EPYC).", "Together these used 32 vCPU-minutes."]}}